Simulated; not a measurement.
{"formula": "Cs3LiU2Te6", "space_group": "C2/m", "property": "Bader charges", "method": {"name": "r²SCAN+rVV10, with Bader's analysis of the density", "program": "our DFT code", "known_error": "In our tests on over 100 crystals, our DFT code's and VASP's mean charges of an element differed by 0.01 e in the median, and by about 0.3 e at most, in perchlorates, where our DFT code's match a calculation with all the electrons."}, "notes": ["A Bader charge is not an oxidation state: in a salt it's usually smaller, and in an alloy it also counts how the atoms share the space.", "Our own script averages the atoms' charges, and gives any maximum of the density on a bond between two like atoms of a non-metal or metalloid to those atoms.", "Electrons between the atoms, as in an electride, count as an atom's unless the density has a maximum there.", "The values leave out spin–orbit coupling.", "The remaining notes are on the crystal's structure and ground state.", "A partly filled 5f shell has several states in r²SCAN, and a calculation can end in one that is up to 0.1 eV per atom above the lowest, with another gap and another ranking of the magnetic orders. In our tests, r²SCAN's volumes for metals with moments on uranium ran from 4% too small to 7% too large.", "DFT can miss strong correlation in the 5f bands of uranium, so the real states at the Fermi level may be quite different.", "r²SCAN+rVV10 can give a metal moments that are too large, or that the real one lacks, and can choose the wrong order."], "caution": "The crystal's structure or ground state is in some doubt; see the notes after the results.", "values": {"mean_charges_e": {"Cs": 0.75, "Li": 0.91, "U": 1.78, "Te": -1.12}, "mean_basin_volumes_Å3": {"Cs": 40.1, "Li": 4.8, "U": 23.1, "Te": 49.9}}, "structure": {"cell": {"a": 7.842, "b": 13.592, "c": 9.202, "beta": 106.29}, "sites": [["Cs", "2a", 0, 0, 0], ["Cs", "4g", 0, 0.341, 0], ["Li", "2d", 0, 0.5, 0.5], ["U", "4h", 0, 0.1671, 0.5], ["Te", "4i", 0.2202, 0, 0.6863], ["Te", "8j", 0.2361, 0.3271, 0.6921]], "relaxed_in": "r²SCAN+rVV10", "starting_structure": "a calculated one from the Alexandria database"}, "ground_state": {"method": "r²SCAN+rVV10", "program": "our DFT code", "energy_above_hull_meV_per_atom": 27, "magnetic_order": "ferromagnetic", "kind_of_order_is_decided_in_this_method": false}, "notes_on_the_results": {"notes": ["The remaining notes are on the crystal's structure and ground state.", "The ground state's moments on uranium are the spins alone, without the orbital moments that spin–orbit coupling brings. The real moments on uranium, and their order, may be quite different, and in many such metals they vanish.", "The magnetic order is undecided, since the states that were compared may fill their orbitals differently.", "The gap depends on the magnetic order: on the k-points of the final runs in r²SCAN+rVV10, an order with opposed spins at +10.7 meV per U has a gap of about 0.4 eV, where the given order has none.", "Spin–orbit coupling takes the ground state's density of states at the Fermi level from 0.21 to 0.39 per eV per atom."]}, "run_times": {"this_property": ["Our DFT code, r²SCAN+rVV10 single point with Bader charges (12 atoms, 245 k-points, spin-polarised): 3.2 min on 16 vCPUs (Intel Xeon)."]}}